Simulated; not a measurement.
{"formula": "K2TlGaI4", "space_group": "P2/m", "property": "refractive index and optical absorption", "method": {"name": "r²SCAN+rVV10 by independent particles, moved to HSE06's gap, without excitons, local fields, phonons or spin–orbit coupling", "program": "dft", "known_error": "In our tests on 54 crystals with direct gaps over 1.2 eV, it missed the refractive index measured below the gap by 3% on average, while Abbe numbers were about a quarter too high, and absorption near the edge was often only half the measured."}, "notes": ["If p, d or f levels of Tl and I form a band edge, spin–orbit coupling mixes them, which can shrink the spread between polarisations.", "The onsets share the error of HSE06's gap. In our tests on ten halides of Tl or Pb, HSE06 without spin–orbit coupling missed the measured gap by 0.3 eV on average, either way.", "In our tests on five halides of Tl or Pb, HSE06's gap with the coupling was 0.4 to 1.0 eV narrower than the measured one.", "Coordinates of k are in the reciprocal axes of the conventional cell.", "The remaining notes are on the crystal's structure and ground state.", "Without spin–orbit coupling, the gap in r²SCAN+rVV10 of a halide of Tl or Pb is typically about 10% too narrow.", "With spin–orbit coupling a gap in r²SCAN+rVV10 is usually too narrow, so it needn't be nearer the real one than the gap without."], "caution": "Some of these results are doubtful; see the notes after them.", "structure": {"cell": {"a": 8.463, "b": 4.861, "c": 8.442, "beta": 109.31}, "sites": [["K", "1a", 0, 0, 0], ["K", "1f", 0, 0.5, 0.5], ["Tl", "1e", 0.5, 0.5, 0], ["Ga", "1g", 0.5, 0, 0.5], ["I", "2m", 0.2546, 0, 0.7422], ["I", "2n", 0.261, 0.5, 0.2625]], "relaxed_in": "r²SCAN+rVV10", "starting_structure": "a calculated one from the Alexandria database"}, "values": {"refractive_index_at_long_wavelengths": 2.06, "electronic_permittivity": 4.23, "refractive_index_at_589_nm": 2.15, "refractive_index_at_589_nm_by_polarisation": {"perpendicular to the bc plane": 2.14, "along b": 2.16, "along c": 2.16}, "birefringence_at_long_wavelengths": 0.017, "birefringence_at_589_nm": 0.022, "abbe_number": 15, "onset_of_direct_absorption_at_1_per_μm_eV": 3.76, "onset_above_band_gap_eV": 0.18, "onset_of_direct_absorption_at_10_per_μm_eV": 4.29, "direct_absorption_at_589_nm_per_μm": 0, "efficiency_of_an_ideal_solar_cell_0.5_μm_thick_by_direct_absorption_percent": 0.5}, "ground_state": {"method": "r²SCAN+rVV10", "program": "dft", "energy_above_hull_meV_per_atom": 68, "magnetic_order": "none"}, "notes_on_the_results": {"notes": ["Every transition is moved up by 0.43 eV, which makes the least direct gap 3.58 eV, as in HSE06. That is also its band gap.", "The transition across r²SCAN+rVV10's least direct gap, at the zone-boundary point k = (0.5, 0, 0), is allowed: its Kane energy 2|p|²/m is 1.02 eV, as a mean over polarisations.", "Some polarisation reaches 1 per μm at 3.61 eV, and at 4.01 eV all of them do, a spread of 0.41 eV. The first polarisation lies perpendicular to the bc plane and the last along b, 90° apart.", "Up to 11 eV, the mean ε₂, smoothed by 0.1 eV, has a peak of 10 at 5.5 eV.", "Spin–orbit coupling, which is left out, narrows the least direct gap by 0.22 eV, and may move the onsets by as much."]}, "run_times": {"this_property": ["HSE06 single point with band energies (8 atoms, 16 k-points, bands at 4 k-points): 13 s on 16 vCPUs (Intel Xeon).", "r²SCAN+rVV10 single point with independent-particle optics (8 atoms, 54 k-points, 111 bands, k·p interpolation between the k-points): 83 s on 4 vCPUs (Intel Xeon).", "r²SCAN+rVV10 single point with independent-particle optics (8 atoms, 54 k-points, 1 k-point for the optics, 22 empty bands): 40 s on 4 vCPUs (Intel Xeon).", "Together these used 12 vCPU-minutes."]}}